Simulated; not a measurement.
{"formula": "ZrSi2O6", "space_group": "C2/c", "property": "vacancy", "of": {"defect": "Zr vacancy", "charge": 0}, "method": {"name": "r²SCAN supercell, relaxed in a fixed cell", "program": "dft", "known_error": "In 25 pure metals the vacancy's energy was 0.3 eV from the measured one on average and up to 1.1 eV off, and five vacancies other than O's in compounds with a gap were 0.2 to 1.1 eV too low; no alloy or metallic compound was checked, and of magnetic compounds only two oxides, whose O vacancies were 0.3 and 0.9 eV too high."}, "notes": ["Only the neutral defect was calculated, though in a crystal with a gap a charged one may cost less.", "The remaining notes are on the crystal's structure and ground state.", "The gap in r²SCAN is typically 20 to 30% too narrow, by our tests."], "caution": "Some of these results are doubtful; see the notes after them.", "structure": {"cell": {"a": 9.901, "b": 9.202, "c": 5.373, "beta": 109.2}, "sites": [["Zr", "4e", 0, 0.1175, 0.25], ["Si", "8f", 0.2011, 0.4208, 0.2432], ["O", "8f", 0.1228, 0.0643, 0.6418], ["O", "8f", 0.1447, 0.2553, 0.2124], ["O", "8f", 0.1442, 0.4998, 0.9595]], "relaxed_in": "r²SCAN", "starting_structure": "a calculated one from the Alexandria database"}, "values": {"formation_energy_with_its_atom_put_in_its_element_eV": null, "element_as": null, "change_of_net_moment_muB": null}, "ground_state": {"method": "r²SCAN", "program": "dft", "energy_above_hull_meV_per_atom": 58, "magnetic_order": "none"}, "notes_on_the_results": {"notes": ["Those differ slightly, which adds to the error of any difference between the runs, and can by itself fail a check.", "Its energy isn't settled. Of the 67 atoms over 5.0 Å away, it moves 1 by more than the 0.5 Å that is allowed. The largest such move is O's 0.52 Å, so the supercell may be too small for it, or the crystal unstable. In a supercell of 108 atoms that repeats every 10.7 Å, the calculation gave 16.59 eV for the vacancy, against ω-Zr (space group P6/mmm, lower in r²SCAN than its usual form). A lone vacancy's energy in this crystal may be very different, so nothing here counts as a value. A learned potential (PET-OMat) gave DFT its first guess. Nine further starting structures for DFT had a new bond or two between the vacancy's anions, or one anion moved into the empty site. One of the second kind gave the lowest form."]}, "run_times": {"this_property": ["The learned potential PET-OMat, relaxations of a supercell with a vacancy (107 atoms, 1 defect position): 2.0 min on 16 vCPUs (Intel Xeon).", "r²SCAN relaxation in a fixed cell, 11 runs (4 k-points): from 37 s (107 atoms, 9 steps) to 3.4 min (107 atoms, spin-polarised, 16 steps) on 16 vCPUs, summing to 18 min.", "r²SCAN relaxation in a fixed cell, 3 runs (107 atoms, 4 k-points): from 2.0 min (7 steps) to 4.1 min (11 steps) on 4 vCPUs (Intel Xeon 6975P-C), summing to 9.5 min.", "r²SCAN relaxation in a fixed cell, 5 runs (107 atoms, 4 k-points): from 6 s (10 steps) to 11 s (spin-polarised, 14 steps) on one H100 GPU, summing to 43 s.", "r²SCAN single point, 11 runs (107 atoms): from 24 s (12 k-points) to 68 s (4 k-points, spin-polarised) on 16 vCPUs, summing to 8.3 min.", "r²SCAN single point, 9 runs: from 6 s (18 atoms, 24 k-points) to 7.2 min (107 atoms, 4 k-points, spin-polarised) on 4 vCPUs, summing to 23 min.", "r²SCAN single point, 4 runs (107 atoms, 4 k-points, spin-polarised): 4 to 5 s each on one H100 GPU, summing to 18 s.", "r²SCAN single point, 4 runs (107 atoms, 4 k-points, spin-polarised): 2.4 to 4.8 min each on 16 vCPUs, summing to 13 min.", "r²SCAN single point (107 atoms, 4 k-points, spin-polarised): 29 min on 4 vCPUs (Intel Xeon 6975P-C).", "Together these used 15 vCPU-hours and 61 s of an H100.", "Its runs, timed or not, include those on the perfect crystal, but not any shared ones behind its element's energy."]}}